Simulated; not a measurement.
{"formula": "MgB4O7", "space_group": "Cmcm", "property": "effective masses", "method": {"name": "r²SCAN without spin–orbit coupling or phonons, as the bare bands' conductivity masses, averaged over each edge's carriers at 300 K", "program": "The DFT code and BoltzTraP2 26.3.1", "known_error": "In our tests against HSE06 with spin–orbit coupling, r²SCAN's mean masses were 8% off for the electrons of 12 semiconductors and 13% off for the holes of nine, which were mostly too light."}, "notes": ["A carrier's mass is the harmonic mean over directions.", "The distance to the next band is the least at one k-point, among the states within 0.1 eV of the edge.", "Coordinates of k are in the reciprocal axes of the conventional cell.", "The remaining notes are on the crystal's structure and ground state.", "The gap in r²SCAN is typically 20 to 30% too narrow, by our tests."], "structure": {"cell": {"a": 10.817, "b": 6.512, "c": 5.138}, "sites": [["Mg", "4c", 0, 0.2305, 0.25], ["B", "8e", 0.2968, 0, 0], ["B", "8g", 0.1174, 0.8045, 0.25], ["O", "4c", 0, 0.9181, 0.25], ["O", "8g", 0.219, 0.9761, 0.25], ["O", "16h", 0.1282, 0.3181, 0.5202]], "relaxed_in": "r²SCAN", "starting_structure": "a calculated one from the Alexandria database"}, "values": {"electron_mass_mₑ": 0.6, "electron_masses_by_direction_mₑ": {"along c": 0.52, "along a": 0.56, "along b": 0.78}, "electron_density_of_states_mass_mₑ": 0.6, "effective_density_of_conduction_states_at_300_K_per_cm3": 1.2e+19, "conduction_bottom_at": "Γ", "distance_to_the_next_conduction_band_eV": 0.86, "hole_mass_mₑ": 1.8, "hole_masses_by_direction_mₑ": {"along b": 1.1, "along c": 2.4, "along a": 2.9}, "hole_density_of_states_mass_mₑ": 3.1, "effective_density_of_valence_states_at_300_K_per_cm3": 1.3e+20, "valence_top_at": "near k = (0, 0, 0.31)", "distance_to_the_next_valence_band_eV": 0.0}, "ground_state": {"method": "r²SCAN", "program": "dft", "energy_above_hull_meV_per_atom": 21, "magnetic_order": "none"}, "notes_on_the_results": {"notes": ["The remaining notes are on the crystal's structure and ground state.", "The crystal lies 21 meV per atom above another structure of this formula, one from the Materials Project in space group Pbca."]}, "run_times": {"this_property": ["r²SCAN single point with band energies, 6 runs (24 atoms, 75 k-points): from 9 s (bands at 58 k-points) to 21 s (bands at 320 k-points) on 16 vCPUs (AMD EPYC), summing to 84 s.", "BoltzTraP2, band interpolation and Boltzmann transport (24 atoms, 5 bands, 572 irreducible k-points): 20 s on 4 vCPUs (Intel Xeon).", "Together these used 24 vCPU-minutes."]}}